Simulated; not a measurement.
{"formula": "SrMg6Ni6", "space_group": "Immm", "property": "plasma frequency and Fermi velocity", "method": {"name": "r²SCAN", "program": "The DFT code and BoltzTraP2 26.3.1", "known_error": "In our tests on 28 metals, its plasma frequencies missed the measured ones by 13% in the median and were mostly too high, most of all in the magnets Fe and FeSn, at 1.7 and 2.6 times the measured."}, "notes": ["BoltzTraP2 interpolated the bands from 3357 irreducible k-points. The sums over the Fermi surface are at 300 K, without spin–orbit coupling. The plasma frequency is Drude's, unscreened. All electrons are taken to have one mean free path λ, which isn't calculated. Correlations that make electrons heavier are left out."], "values": {"plasma_frequency_eV": 3.79, "rms_fermi_velocity_1e5_m_per_s": 3.88, "resistivity_times_mean_free_path_1e-16_ohm_m2": 14.1, "lowest_plasma_frequency_eV": 3.29, "highest_plasma_frequency_eV": 4.61, "resistivity_times_mean_free_path_along_best_axis_1e-16_ohm_m2": 10.3, "resistivity_times_mean_free_path_along_worst_axis_1e-16_ohm_m2": 17.3}, "structure": {"cell": {"a": 5.133, "b": 8.845, "c": 9.033}, "sites": [["Sr", "2a", 0, 0, 0], ["Mg", "4g", 0, 0.3357, 0], ["Mg", "4i", 0, 0, 0.3491], ["Mg", "4j", 0.5, 0, 0.1932], ["Ni", "4h", 0, 0.2619, 0.5], ["Ni", "8k", 0.25, 0.25, 0.25]], "relaxed_in": "r²SCAN", "starting_structure": "a calculated one from the Alexandria database"}, "ground_state": {"method": "r²SCAN", "program": "dft", "energy_above_hull_meV_per_atom": 97, "magnetic_order": "none"}, "notes_on_the_results": {"notes": ["The plasma frequency is 4.61 eV along b, 3.33 along c and 3.29 along a, with a root mean square of 3.79. On their own k-mesh, these sums have 0.58 states per eV and atom at the Fermi level.", "The resistivity times λ is 10.3 × 10⁻¹⁶ Ω m² along b, 17.3 along c and 17.3 along a, with a harmonic mean of 14.1."]}, "run_times": {"this_property": ["r²SCAN single point with band energies, 13 runs (13 atoms, 256 k-points): from 11 s (bands at 71 k-points) to 39 s (bands at 839 k-points) on 16 vCPUs (Intel Xeon), summing to 5.8 min.", "BoltzTraP2, band interpolation and Boltzmann transport, 4 runs (13 atoms, 7 bands): from 2 s (71 irreducible k-points) to 10 s (1,220 irreducible k-points) on 4 vCPUs (AMD EPYC), summing to 19 s.", "BoltzTraP2, band interpolation and Boltzmann transport (13 atoms, 7 bands, 3,357 irreducible k-points): 33 s on 32 vCPUs (Intel Xeon).", "Together these used 1.9 vCPU-hours."]}}